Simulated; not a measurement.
{"formula": "NaSnN", "space_group": "P6_3mc", "property": "second-order optical susceptibility", "method": {"name": "r²SCAN perturbation theory to third order, for the electrons at low frequency with the ions held, on the structure from r²SCAN+rVV10", "program": "The DFT code for the response for the crystal's structure, with our own scripts for the figures over directions", "known_error": "In our tests on 17 crystals with gaps over 1.5 eV in r²SCAN, a main entry was typically 15% from the one measured with infrared light and at worst 3 times it, in NaNO₂, and small entries were far rougher."}, "notes": ["The response has local fields but no excitons, and keeps r²SCAN's own gap, which is about 1.6 eV on its k-mesh, though a mesh can miss the band edges.", "d is half of χ⁽²⁾, in Voigt's notation with x along a and z along c. Symmetry, and Kleinman's at low frequency, gives the entries that aren't listed, and all change sign in the inverted crystal.", "A powder's d is Kurtz and Perry's root mean square over orientations, which ignores phase matching. The largest d is a size, without its sign.", "The values leave out spin–orbit coupling.", "The remaining notes are on the crystal's structure and ground state.", "One of its competing phases is an azide, and r²SCAN makes azides too stable beside N₂. So an azide can seem stable though the real one would release energy by giving off N₂.", "The gap in r²SCAN+rVV10 is typically 20 to 30% too narrow, by our tests."], "values": {"powder_d_pm_per_V": 9.91, "largest_d_with_pump_and_harmonic_polarised_alike_pm_per_V": 11.0, "light_polarised_for_that_d": "at θ = 59° from z, at any φ", "d_pm_per_V": {"d31": -10.6, "d33": 7.73}, "refractive_indices_for_light_polarised": {"across c": 2.894, "along c": 2.309}, "miller_ratio_pm_per_V": 0.039}, "structure": {"cell": {"a": 3.32, "c": 10.806}, "sites": [["Na", "2b", "1/3", "2/3", 0], ["Sn", "2a", 0, 0, 0.2443], ["N", "2b", "1/3", "2/3", 0.6456]], "relaxed_in": "r²SCAN+rVV10", "starting_structure": "a measured one from the Crystallography Open Database"}, "ground_state": {"method": "r²SCAN+rVV10", "program": "dft", "energy_above_hull_meV_per_atom": 0, "magnetic_order": "none"}, "notes_on_the_results": {"notes": ["Miller's ratio is the powder's d over the cube of the mean linear susceptibility. The run bounds its own numerical error at 0.02 pm/V in an entry of d, which leaves out the errors of the cutoff and the PAW data.", "The structure was relaxed with older ones."]}, "run_times": {"this_property": ["r²SCAN DFPT Raman tensors and χ⁽²⁾ with their ground state (6 atoms, 147 k-points, further k-points of its own for the field's response): 1.7 min on 16 vCPUs (Intel Xeon)."]}}